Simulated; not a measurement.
{"formula": "NaCl", "space_group": "Fm-3m", "property": "relaxed structure and ground state", "method": {"name": "r²SCAN-L", "program": "VASP 6.6.1", "in_general": "The crystal is relaxed with density functional theory in VASP, a plane-wave PAW code, using r²SCAN-L, a meta-GGA functional that takes the density's Laplacian in place of the orbitals' kinetic energy, with spin. DFT starts from a learned potential's guess (PET-MAD or PET-OMat) where that lies near the starting structure, and from the starting structure too where the guess goes far. A few collinear magnetic orders are tried wherever a moment survives, and the relaxation keeps the starting symmetry unless such an order lowers it. All this is at 0 K, for perfectly ordered crystals, without zero-point energy, spin–orbit coupling, a Hubbard U or long-range dispersion forces. VASP gives the energies, forces and stresses, and our own optimiser moves the atoms and the cell, with the stress corrected for the finite cutoff. With moments it converges badly in VASP at these settings. In our tests on 16 small magnets a tenth of its runs failed, and only four crystals had a result after four or more hours on 16 CPUs. Four elements that it doesn't take here converged in it to energies that seem too low by over 0.1 eV per atom, and a compound could do the same.", "caveats": ["In our tests this functional took one or more elements, which it isn't run on, to energies that seem too low by over 0.1 eV per atom. A compound could do the same."]}, "structure": {"cell": {"a": 5.57}, "sites": [["Na", "4a", 0, 0, 0], ["Cl", "4b", 0.5, 0.5, 0.5]], "relaxed_in": "r²SCAN-L", "starting_structure": "a measured one from the Crystallography Open Database", "before_relaxation": {"space_group": "Fm-3m", "cell": {"a": 5.639}, "sites": [["Na", "4a", 0, 0, 0], ["Cl", "4b", 0.5, 0.5, 0.5]]}}, "values": {"volume_Å3_per_atom": 21.6, "density_g_per_cm3": 2.25, "formation_energy_eV_per_atom": -2.038, "band_gap_eV": 5.79, "least_direct_gap_eV": 5.79, "magnetic_order": "none"}, "measured": ["Measured at 295 K: a = 5.639 Å (Jürgens et al., Inorganic Chemistry, 2000; COD 4300180). The relaxed volume is 3.6% smaller."], "notes_on_the_results": {"notes": ["Relaxed NaCl: space group Fm-3m, 2 atoms in the primitive cell, 21.60 Å³ per atom, 2.25 g/cm³", "Neighbours: Na has 6 Cl at 2.78 Å [NaCl₆ octahedron]. Cl has 6 Na at 2.78 Å. The shortest Na–Na distance is 3.94 Å.", "Formation energy: −2.038 eV per atom, from bcc Na (space group Im-3m) and Cl₂ molecules.", "Magnetism: no moments survive from a start with parallel spins.", "Band gap (r²SCAN-L): 5.79 eV, direct, at Γ."]}, "run_times": {"this_calculation": ["VASP, r²SCAN-L single point, 2 runs (2 atoms): 25 s (432 k-points) and 32 s (5×5×5 k-mesh, spin-polarised, light settings) on 4 vCPUs (AMD EPYC).", "The learned potential PET-OMat, finite-difference Hessian to precondition DFT's relaxation (2 atoms): 16 s on 4 vCPUs (AMD EPYC).", "VASP, r²SCAN-L relaxation (2 atoms, 5×5×5 k-mesh, 3 steps): 45 s on 4 vCPUs (AMD EPYC).", "VASP, r²SCAN-L single point with band energies (2 atoms, 6×6×6 k-mesh, bands at 70 k-points): 52 s on 4 vCPUs (AMD EPYC).", "Together these used 11 vCPU-minutes."]}}